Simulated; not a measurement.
{"material": "amorphous Hf₅₇Ta₂₂Nb₁₃Al₈ oxide", "family": "amorphous high-κ oxides", "design": {"base": "Hf", "second": "Ta", "second_percent": 22, "third": "Nb", "third_percent": 13, "fourth": "Al", "fourth_percent": 8, "nitrogen": 0}, "nominal_atomic_percent": {"Al": 2.55, "Hf": 18.18, "Nb": 4.15, "O": 68.1, "Ta": 7.02}, "method": "One cell of this glass, which learned potentials quenched from the melt and DFT then relaxed. One cell's values scatter about the glass's. Springs kept the hot anions from pairing. So fast a quench leaves more disorder than a real glass has, and the composition may really crystallise or unmix. VASP then calculated the cells in r²SCAN+rVV10 at one k-point, without spin. A cell counts as relaxed if no force is over 0.15 eV/Å. A learned potential proposes how the ions follow a strain or a field, and directions in which it slides are pinned. That can leave one cell's modulus a fifth too high. The moduli are Voigt's averages, an upper bound. Neighbours are counted within 1.32 times the cation's usual distance to its three nearest anions, and their means are over the cations. The mean bond length averages each kind of bond's median. The formation energy is from the elements' crystals and molecules, whose runs had their own cutoff and k-meshes, with no correction. The electrons' responses are plain r²SCAN's. The spectrum is of independent electrons on a finer mesh, with the empty bands raised by HSE06's shift. Tauc's line is fitted where α is 30,000 to 200,000 per cm, and no gap is given where it ends well below the cells' lowest transitions. The index is at 633 nm, from ε∞ in a finite field, with that spectrum's dispersion.", "check_against_measurements": {"summary": "Against measurements on dense films and bulk glasses of oxides and oxynitrides, this method's mean error, and its root-mean-square error in a change, were: density 1% low and 5% (45 cases); Young's modulus 18% low and 21% (29 cases); index 1% high and 3% (34 cases); dielectric constant κ 3% low and 37% (76 cases); Tauc gap 13% low and 23% (31 cases, and 1 with no value). Over amorphous materials of all sorts, they were 1% high and 2% for 50 bond lengths, and 1% high and 13% for 53 coordination numbers. No formation energy or thermal conductivity was compared.", "properties": {"density": {"bar": "met", "least_change_taken_as_resolved": "12%"}, "Young's modulus": {"bar": "missed, with an error in a change of 21% (23% among films), against a bar of 11% and 64% for predicting no change", "least_change_taken_as_resolved": "26%"}, "refractive index": {"bar": "missed, with an error in a change of 4.1% among films, against a bar of 3.5% and 19% for predicting no change", "least_change_taken_as_resolved": "7%"}, "dielectric constant κ": {"bar": "missed, with an error in a change of 37% (45% among films), against a bar of 15% and 90% for predicting no change", "least_change_taken_as_resolved": "57%"}, "Tauc gap": {"bar": "missed, with an error in a change of 23%, against a bar of 9% and 39% for predicting no change", "least_change_taken_as_resolved": "26%"}, "mean bond length": {"bar": "missed, with an error in a change of 2.7% among films, against a bar of 2% and 22% for predicting no change", "least_change_taken_as_resolved": "4%"}, "mean coordination number": {"bar": "missed, with an error in a change of 13% (15% among films), against a bar of 10% and 69% for predicting no change", "least_change_taken_as_resolved": "17%"}}}, "atoms_in_the_cell": {"Al": 3, "Hf": 19, "Nb": 4, "O": 70, "Ta": 7}, "density_g_per_cm3": 8.049, "youngs_modulus_gpa": 118.445, "mean_coordination": 6.212, "mean_bond_length_angstrom": 2.045, "formation_energy_ev_per_atom": -3.389, "static_dielectric_constant": 22.494, "refractive_index": 2.106, "tauc_gap_ev": 4.342, "bulk_modulus_gpa": 110.673, "shear_modulus_gpa": 44.81, "electronic_dielectric_constant": 4.276, "hse06_gap_between_levels_at_gamma_ev": 4.224, "failures": [], "structure_from_the_learned_potential": {"cubic_cell_side_angstrom": 10.986, "positions_angstrom": {"Al": [[8.948, 9.796, 0.466], [1.925, 5.272, 4.182], [3.757, 2.061, 8.684]], "Hf": [[3.577, 0.279, 3.594], [1.768, 5.139, 9.099], [10.1, 3.25, 4.791], [8.585, 0.882, 6.366], [6.937, 3.364, 8.296], [5.442, 5.622, 5.752], [1.757, 8.043, 2.931], [10.199, 9.093, 6.616], [2.328, 0.106, 6.55], [6.925, 1.164, 3.463], [7.462, 4.806, 2.336], [7.489, 8.514, 3.207], [6.816, 9.067, 6.115], [0.058, 1.81, 0.913], [5.557, 9.764, 0.858], [5.429, 1.136, 6.353], [2.259, 7.463, 6.776], [2.303, 3.517, 6.511], [5.308, 2.465, 0.488]], "Nb": [[9.099, 6.251, 4.98], [9.724, 4.376, 10.246], [1.39, 5.488, 1.287], [10.184, 10.979, 3.388]], "O": [[1.296, 9.336, 6.414], [2.788, 5.251, 10.937], [9.819, 2.449, 6.694], [1.814, 7.156, 8.844], [8.342, 10.229, 9.886], [5.172, 1.97, 4.379], [7.06, 2.324, 6.421], [4.096, 10.674, 5.529], [3.718, 10.205, 0.316], [6.877, 0.036, 5.246], [8.349, 10.474, 3.19], [6.389, 5.958, 1.122], [2.943, 0.438, 8.575], [1.231, 1.896, 7.191], [8.119, 1.445, 8.468], [8.758, 4.652, 0.798], [0.872, 1.44, 9.946], [9.022, 4.495, 3.668], [2.024, 0.851, 4.676], [4.673, 4.243, 1.47], [6.827, 2.718, 2.127], [5.769, 9.326, 9.77], [9.931, 8.41, 0.211], [10.145, 10.813, 5.295], [7.496, 9.129, 1.244], [3.474, 8.945, 7.77], [1.274, 7.473, 0.965], [2.246, 7.002, 4.724], [10.397, 8.248, 8.445], [4.968, 7.994, 1.399], [3.671, 2.018, 6.719], [10.81, 1.801, 3.025], [9.685, 2.452, 10.301], [5.984, 8.316, 4.43], [5.939, 10.433, 7.524], [9.746, 4.861, 5.971], [1.816, 5.424, 7.04], [10.568, 7.302, 5.738], [6.428, 7.733, 7.556], [2.464, 4.178, 2.803], [10.464, 0.11, 7.876], [1.701, 0.756, 1.221], [1.026, 3.896, 4.95], [8.487, 4.556, 8.901], [3.994, 1.933, 2.266], [8.231, 6.693, 3.096], [5.518, 1.719, 8.438], [3.139, 6.461, 2.166], [1.275, 9.661, 10.117], [4.176, 6.789, 6.803], [0.679, 6.0, 3.03], [5.647, 10.781, 2.642], [0.186, 9.428, 3.123], [0.223, 3.871, 8.805], [7.4, 6.128, 5.699], [3.663, 1.898, 10.478], [3.018, 9.492, 3.025], [0.424, 3.846, 0.9], [3.024, 3.673, 8.493], [8.526, 8.487, 5.052], [6.158, 3.554, 10.138], [3.585, 4.458, 5.038], [0.15, 5.884, 10.426], [5.795, 4.754, 3.799], [6.253, 0.666, 10.896], [4.587, 6.797, 9.901], [8.675, 1.753, 4.385], [9.839, 0.162, 1.218], [5.697, 4.449, 7.222], [8.378, 9.94, 7.134]], "Ta": [[0.34, 8.03, 10.055], [6.896, 0.061, 9.164], [4.567, 6.261, 0.802], [4.91, 8.081, 8.566], [4.244, 3.584, 3.228], [2.386, 0.187, 10.5], [10.66, 1.837, 8.446]]}}, "structure_relaxed_by_dft": {"cubic_cell_side_angstrom": 10.873, "positions_angstrom": {"Al": [[8.788, 9.621, 0.364], [1.871, 5.09, 4.105], [3.749, 2.004, 8.53]], "Hf": [[3.323, 0.123, 3.124], [1.962, 5.037, 9.038], [9.8, 3.265, 4.79], [8.439, 0.735, 6.333], [6.92, 3.43, 8.075], [5.293, 5.874, 5.667], [1.517, 7.854, 3.036], [10.122, 8.933, 6.367], [2.326, 0.02, 6.257], [6.832, 1.097, 3.328], [7.43, 4.824, 2.174], [6.947, 8.597, 3.267], [6.75, 8.73, 6.323], [0.048, 1.748, 0.887], [5.467, 9.429, 0.69], [5.358, 1.12, 6.149], [1.985, 7.397, 6.678], [2.181, 3.456, 6.468], [5.388, 2.51, 0.496]], "Nb": [[8.745, 6.252, 4.91], [9.762, 4.335, 10.042], [1.547, 5.322, 1.291], [10.021, 0.014, 3.31]], "O": [[1.218, 9.186, 5.835], [3.026, 5.291, 10.867], [9.708, 2.323, 6.673], [2.487, 7.056, 8.911], [7.816, 9.814, 9.778], [5.37, 2.198, 4.369], [7.041, 2.247, 6.37], [4.043, 10.71, 5.16], [3.742, 10.386, 0.976], [6.826, 10.774, 5.13], [8.233, 10.383, 3.064], [6.461, 5.967, 0.863], [2.902, 0.458, 8.507], [1.22, 1.759, 7.045], [8.078, 1.314, 8.438], [8.866, 4.701, 0.742], [0.881, 1.145, 9.919], [8.945, 4.607, 3.552], [1.824, 0.659, 4.371], [4.817, 4.278, 1.55], [6.926, 2.725, 2.048], [4.934, 9.795, 9.54], [9.993, 8.52, 10.621], [9.97, 10.663, 5.215], [7.431, 8.919, 1.237], [3.184, 9.11, 7.363], [1.278, 7.325, 0.974], [2.104, 6.77, 4.74], [0.249, 7.95, 8.009], [5.248, 7.887, 2.072], [3.58, 1.967, 6.551], [10.552, 1.849, 2.903], [9.637, 2.414, 10.147], [5.652, 7.985, 4.791], [5.978, 10.397, 7.36], [9.118, 4.73, 5.962], [1.645, 5.369, 7.072], [10.364, 7.089, 5.482], [5.983, 7.822, 7.977], [2.471, 4.012, 2.73], [10.447, 10.799, 7.792], [1.743, 0.788, 1.351], [0.867, 3.847, 4.944], [8.528, 4.548, 8.726], [4.212, 1.919, 2.26], [7.752, 6.689, 3.161], [5.474, 1.766, 8.273], [3.132, 6.35, 2.345], [1.845, 9.376, 10.088], [3.952, 6.775, 6.88], [0.647, 5.8, 2.926], [5.67, 10.402, 2.677], [0.044, 9.279, 3.008], [0.43, 3.657, 8.728], [7.227, 6.494, 6.05], [3.71, 1.924, 10.36], [2.912, 9.11, 3.089], [0.611, 3.76, 0.7], [3.144, 3.634, 8.35], [8.338, 8.42, 4.914], [6.22, 3.531, 9.963], [3.459, 4.388, 5.005], [0.325, 5.857, 10.113], [5.741, 4.889, 3.819], [6.193, 0.658, 0.066], [4.529, 7.608, 10.517], [8.529, 1.709, 4.346], [9.713, 0.105, 1.069], [5.713, 4.542, 7.031], [8.389, 9.63, 7.126]], "Ta": [[0.681, 7.915, 9.938], [6.646, 0.152, 9.083], [4.641, 6.342, 1.081], [4.264, 8.132, 8.578], [4.333, 3.574, 3.306], [2.583, 0.245, 10.472], [10.597, 1.676, 8.346]]}}, "run_times": ["melt and quench on the learned potential PET-MAD-S 1.6 (with VASP's single points, to correct its pressure), 6 runs (100 to 104 atoms): 5,969 to 7,683 s each on 4 vCPUs (AMD EPYC).", "r²SCAN+rVV10 relaxation in VASP, 6 runs (100 to 104 atoms): 350 to 3,023 s each on 16 vCPUs (AMD EPYC, Intel Xeon).", "r²SCAN response to a field in VASP, 4 runs (100 to 103 atoms): 1,113 to 2,575 s each on 16 vCPUs (AMD EPYC, Intel Xeon).", "r²SCAN+rVV10 force constants in VASP, 4 runs (100 to 103 atoms): 650 to 1,456 s each on 16 vCPUs (AMD EPYC).", "r²SCAN+rVV10 elastic constants in VASP, 6 runs (100 to 104 atoms): 898 to 2,102 s each on 16 vCPUs (AMD EPYC, Intel Xeon).", "HSE06 levels in VASP, 4 runs (100 to 103 atoms): 271 to 309 s each on 16 vCPUs (AMD EPYC).", "r²SCAN optical spectrum in VASP, 4 runs (100 to 103 atoms): 517 to 947 s each on 16 vCPUs (AMD EPYC, Intel Xeon)."]}